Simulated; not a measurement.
{"formula": "Cu2ZrSeS2", "space_group": "C2/m", "property": "Seebeck coefficient against doping and temperature", "of": {"carriers": "electrons"}, "method": {"name": "Boltzmann equation at a constant relaxation time, on HSE06's bands with spin–orbit coupling, as our own script fitted them to its levels and r²SCAN's", "program": "The DFT code and BoltzTraP2 26.3.1", "known_error": "In our tests on 16 doped crystals with gaps under 1 eV in r²SCAN, it missed 66 measured coefficients by 20 μV/K in the median, and nine in ten by under 70. Our checks add no k-points between the lines that a note describes, so a value can occasionally be off by several times what they show, above all where many bands cross near an edge, as in a supercell."}, "notes": ["Each mass is that of one parabolic band with as many electrons and the same conductivity or Seebeck coefficient.", "The values without an axis are for grains of all orientations side by side. In so low a symmetry the axes are the conductivity's principal ones, which are found anew at each doping and temperature.", "While one sign of carrier conducts, the coefficient depends on how the relaxation time changes with energy, and not on its length. The second set of values has scattering in proportion to the density of states, which in doped crystals missed measurements by more, nearly always falling short, and sometimes had the wrong sign.", "Doping only moves the Fermi level in the static crystal's bands, which is crude at 10²¹ per cm³. Phonon drag and polarons are left out, and whether the crystal can be so doped or so heated isn't calculated.", "The remaining notes are on the crystal's structure and ground state.", "r²SCAN puts Cu's and Ag's filled d levels too high, so such a compound's gap is typically 0.6 to 1.1 eV too narrow, and can close."], "structure": {"cell": {"a": 18.874, "b": 3.809, "c": 6.8, "beta": 98.13}, "sites": [["Cu", "4i", 0.0443, 0, 0.1711], ["Cu", "4i", 0.2931, 0, 0.5617], ["Zr", "4i", 0.3563, 0, 0.9635], ["Se", "4i", 0.2463, 0, 0.2177], ["S", "4i", 0.0801, 0, 0.8468], ["S", "4i", 0.4136, 0, 0.6633]], "relaxed_in": "r²SCAN", "starting_structure": "a calculated one from the Open Quantum Materials Database"}, "values": {"net_doping_per_cm3": [1e+18, 1e+19, 1e+20, 1e+21], "seebeck_coefficient_microvolt_per_K": {"300 K": [-482, -287, -121, -20], "600 K": [-583, -386, -200, -42], "900 K": [-629, -436, -242, -65]}, "seebeck_coefficient_with_scattering_by_density_of_states_microvolt_per_K": {"300 K": [-429, -235, -74, -23], "600 K": [-519, -322, -140, -36], "900 K": [-570, -378, -189, -45]}, "seebeck_coefficient_by_axis_microvolt_per_K": {"best conducting": {"300 K": [-484, -289, -125, -28], "600 K": [-592, -395, -210, -51], "900 K": [-641, -447, -254, -71]}, "second": {"300 K": [-481, -286, -118, 19], "600 K": [-569, -372, -182, -1], "900 K": [-606, -411, -215, -32]}, "third": {"300 K": [-472, -277, -103, 1], "600 K": [-551, -354, -163, -11], "900 K": [-582, -398, -204, -52]}}, "conductivity_over_relaxation_time_1e18_per_ohm_m_s": {"300 K": [0.038, 0.38, 3.7, 27], "600 K": [0.036, 0.36, 3.5, 25], "900 K": [0.033, 0.32, 3.2, 23]}, "conductivity_over_relaxation_time_by_axis_1e18_per_ohm_m_s": {"best conducting": {"300 K": [0.074, 0.74, 7.2, 67], "600 K": [0.072, 0.72, 7.2, 62], "900 K": [0.069, 0.69, 6.8, 57]}, "second": {"300 K": [0.028, 0.28, 2.7, 12], "600 K": [0.025, 0.25, 2.3, 11], "900 K": [0.021, 0.2, 1.9, 9.7]}, "third": {"300 K": [0.013, 0.13, 1.1, 3.8], "600 K": [0.01, 0.1, 0.9, 3.5], "900 K": [0.008, 0.078, 0.71, 3.3]}}, "undoped_seebeck_coefficient_microvolt_per_K": {"600 K": 96, "900 K": 38}, "undoped_seebeck_coefficient_with_scattering_by_density_of_states_microvolt_per_K": {"600 K": 284, "900 K": 84}, "undoped_seebeck_coefficient_by_axis_microvolt_per_K": {"best conducting": {"600 K": 51, "900 K": -72}, "second": {"600 K": 300, "900 K": 345}, "third": {"600 K": 18, "900 K": 56}}, "undoped_conductivity_over_relaxation_time_1e18_per_ohm_m_s": {"600 K": 3.2e-05, "900 K": 0.0032}, "undoped_conductivity_over_relaxation_time_by_axis_1e18_per_ohm_m_s": {"best conducting": {"600 K": 6.3e-05, "900 K": 0.0061}, "second": {"600 K": 1.9e-05, "900 K": 0.0021}, "third": {"600 K": 1.4e-05, "900 K": 0.0013}}, "undoped_carriers_of_each_sign_per_cm3": {"600 K": 410000000000000.0, "900 K": 4.7e+16}, "fermi_level_above_the_conduction_band_bottom_eV": {"300 K": [-0.08, -0.02, 0.08, 0.3], "600 K": [-0.22, -0.1, 0.04, 0.3], "900 K": [-0.38, -0.2, -0.01, 0.29]}, "conductivity_mass_in_electron_masses": {"300 K": [0.73, 0.74, 0.77, 1.0], "600 K": [0.79, 0.79, 0.81, 1.1], "900 K": [0.87, 0.87, 0.89, 1.2]}, "seebeck_mass_in_electron_masses": {"300 K": [0.91, 0.92, 0.98, 0.66], "600 K": [1.0, 1.0, 1.0, 0.7], "900 K": [0.99, 0.99, 0.98, 0.74]}, "highest_power_factor_over_relaxation_time_1e10_W_per_m_K2_s": {"300 K": 5.9, "600 K": 15, "900 K": 22}, "doping_at_that_power_factor_per_cm3": {"300 K": 3e+20, "600 K": 2e+20, "900 K": 3e+20}, "seebeck_coefficient_at_that_power_factor_microvolt_per_K": {"300 K": -73, "600 K": -143, "900 K": -169}, "with_a_coefficient_of_at_least_100_microvolt_per_K": {"highest_power_factor_over_relaxation_time_1e10_W_per_m_K2_s": {"300 K": 5.5}, "doping_at_that_power_factor_per_cm3": {"300 K": 2e+20}, "seebeck_coefficient_at_that_power_factor_microvolt_per_K": {"300 K": -100}}, "gap_of_these_bands_eV": 1.23}, "ground_state": {"method": "r²SCAN", "program": "dft", "energy_above_hull_meV_per_atom": 2, "magnetic_order": "none"}, "notes_on_the_results": {"notes": ["The bands are r²SCAN's, corrected by a fit to HSE06's own levels at 51 k-points. Near the edges the fit misses a point that is left out of it by about 15 meV, on average.", "The bands have a gap of 1.23 eV, against a gap of 0.67 eV in r²SCAN with spin–orbit coupling.", "Within 0.3 eV of their bottom, the conduction bands have minima at the zone-boundary point k = (0, 0, 0.5) (one valley). Here k is in the reciprocal axes of the conventional cell. Valleys with a barrier of under 15 meV between them count as one. Where two bands cross, the interpolation can make the crossing look like a valley.", "The sums count the calculated bands' states within 1.2 eV of the band edges, with BoltzTraP2's limit on the Fermi function's argument (fd._FD_XMAX) set to 60. For the second set, our script finds the mean squared velocity at each energy in bins of 0.005 meV, on up to eight randomly shifted k-meshes.", "BoltzTraP2 interpolated the bands from 979 k-points that symmetry leaves distinct, and misses further points near the edges by about 3 meV. The crystal's lattice planes lie up to 9.3 Å apart, so each k-point near a band edge was put on a line of 16 across the zone, at right angles to those planes. As a check, the sums were repeated with lines of half as many, and with a Fourier series that is smoother from one line to the next, each time with other random shifts. That changes the given tables of Seebeck coefficients and conductivities by 3% or less, with a coefficient's size taken as at least 86 μV/K and at most 500.", "The undoped values hang on the gap, and the coefficient above all on the assumption that electrons and holes have the same relaxation time. At 600 and 900 K they hold only for a perfect crystal, since a real one's defects can outnumber so few carriers. At 300 K so few carriers cross the gap that they aren't given.", "The highest power factor is sought among the dopings of 10¹⁷ to 10²¹ per cm³ that give the coefficient the carriers' own sign, and leave the Fermi level within 0.5 eV of the gap. At 300 K its coefficient is under 100 μV/K in size, so the carriers' own conduction of heat would leave a poor thermoelectric."]}, "run_times": {"this_property": ["r²SCAN+SOC single point with band energies, 6 runs (12 atoms, 100 k-points): from 27 s (bands at 9 k-points) to 72 s (bands at 91 k-points) on 16 vCPUs (Intel Xeon), summing to 4.6 min.", "Gaussian-process model of a hybrid's correction to the bands, 4 runs: 1 s each on 4 vCPUs (AMD EPYC), summing to 4 s.", "HSE06+SOC single point with band energies, 4 runs (12 atoms, 25 k-points, light settings): from 90 s (bands at 12 k-points) to 2.0 min (bands at 9 k-points) on 32 vCPUs (Intel Xeon), summing to 7.2 min.", "r²SCAN+SOC single point with band energies, 8 runs (12 atoms, 100 k-points, bands at 91 k-points): 47 s to 1.7 min each on 16 vCPUs (Intel Xeon), summing to 11 min.", "BoltzTraP2, band interpolation and Boltzmann transport, 3 runs (12 atoms, 9 bands): from 19 s (499 irreducible k-points) to 27 s (979 irreducible k-points) on 4 vCPUs (AMD EPYC), summing to 68 s.", "BoltzTraP2, band interpolation and search for valleys (12 atoms, 9 bands, 257 irreducible k-points): 5 s on 4 vCPUs (AMD EPYC).", "Together these used 8.2 vCPU-hours."]}}